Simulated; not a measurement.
{"formula": "Ba3Pt3Zn8", "space_group": "Immm", "property": "plasma frequency and Fermi velocity", "method": {"name": "r²SCAN", "program": "The DFT code and BoltzTraP2 26.3.1", "known_error": "In our tests on 28 metals, its plasma frequencies missed the measured ones by 13% in the median and were mostly too high, most of all in the magnets Fe and FeSn, at 1.7 and 2.6 times the measured."}, "notes": ["BoltzTraP2 interpolated the bands from 790 irreducible k-points. The sums over the Fermi surface are at 300 K, without spin–orbit coupling. The plasma frequency is Drude's, unscreened. All electrons are taken to have one mean free path λ, which isn't calculated. Correlations that make electrons heavier are left out."], "values": {"plasma_frequency_eV": 3.54, "rms_fermi_velocity_1e5_m_per_s": 4.65, "resistivity_times_mean_free_path_1e-16_ohm_m2": 20.0, "lowest_plasma_frequency_eV": 2.63, "highest_plasma_frequency_eV": 4.29, "resistivity_times_mean_free_path_along_best_axis_1e-16_ohm_m2": 15.4, "resistivity_times_mean_free_path_along_worst_axis_1e-16_ohm_m2": 30.2}, "structure": {"cell": {"a": 4.377, "b": 11.485, "c": 12.619}, "sites": [["Ba", "2a", 0, 0, 0], ["Ba", "4i", 0, 0, 0.331], ["Pt", "2d", 0.5, 0, 0.5], ["Pt", "4h", 0, 0.2773, 0.5], ["Zn", "8l", 0, 0.2879, 0.0999], ["Zn", "8l", 0, 0.2967, 0.3018]], "relaxed_in": "r²SCAN", "starting_structure": "a calculated one from the Alexandria database"}, "ground_state": {"method": "r²SCAN", "program": "dft", "energy_above_hull_meV_per_atom": 67, "magnetic_order": "none"}, "notes_on_the_results": {"notes": ["The plasma frequency is 4.29 eV along c, 3.51 along a and 2.63 along b, with a root mean square of 3.54. On their own k-mesh, these sums have 0.50 states per eV and atom at the Fermi level.", "The resistivity times λ is 15.4 × 10⁻¹⁶ Ω m² along c, 19.1 along a and 30.2 along b, with a harmonic mean of 20.0."]}, "run_times": {"this_property": ["r²SCAN single point with band energies, 7 runs (14 atoms, 160 k-points): from 16 s (bands at 54 k-points) to 77 s (bands at 790 k-points) on 16 vCPUs, summing to 4.6 min.", "BoltzTraP2, band interpolation and Boltzmann transport, 4 runs (14 atoms, 6 bands): from 3 s (54 irreducible k-points) to 7 s (790 irreducible k-points) on 4 vCPUs (AMD EPYC), summing to 17 s.", "Together these used 74 vCPU-minutes."]}}